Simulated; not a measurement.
{"formula": "SrV6O11", "space_group": "Cc", "property": "a calculation that gave no result", "of": {"calculation": "the vibrations' shifts with pressure"}, "method": {"name": "the vibrations' shifts with pressure, for the crystal as relaxed in r²SCAN+U (U = 1 eV on V)", "program": "dft"}, "notes": ["The remaining notes are on the crystal's structure and ground state.", "In our tests on oxides, the gap in r²SCAN with a U missed measured ones by 0.5 eV on average, and was about as often too wide as too narrow.", "r²SCAN+U can choose the wrong magnetic order, or give one to a crystal that really has none.", "With a U, an order of the d orbitals can distort a crystal far more than it really does."], "structure": {"cell": {"a": 5.865, "b": 9.997, "c": 13.029, "beta": 90.26}, "sites": [["Sr", "4a", 0, 0.1691, 0], ["V", "4a", 0.0009, 0.4993, 0.6049], ["V", "4a", 0.0056, 0.0025, 0.7487], ["V", "4a", 0.0057, 0.1631, 0.4974], ["V", "4a", 0.0069, 0.499, 0.893], ["V", "4a", 0.2531, 0.2481, 0.7483], ["V", "4a", 0.2553, 0.2507, 0.2496], ["O", "4a", 0.0029, 0.1624, 0.3396], ["O", "4a", 0.0041, 0.1622, 0.6572], ["O", "4a", 0.006, 0.3272, 0.1674], ["O", "4a", 0.01, 0.3251, 0.8309], ["O", "4a", 0.0104, 0.3491, 0.4991], ["O", "4a", 0.2325, 0.4223, 0.9997], ["O", "4a", 0.2444, 0.0841, 0.8317], ["O", "4a", 0.2449, 0.085, 0.1672], ["O", "4a", 0.2698, 0.0825, 0.4989], ["O", "4a", 0.2746, 0.4138, 0.3309], ["O", "4a", 0.2761, 0.4141, 0.6697]], "relaxed_in": "r²SCAN+U (U = 1 eV on V)", "starting_structure": "a measured one from the Crystallography Open Database"}, "ground_state": {"method": "r²SCAN+U", "program": "dft", "energy_above_hull_meV_per_atom": 6, "magnetic_order": "ferrimagnetic"}, "notes_on_the_results": {"notes": ["It was stopped before it finished.", "The remaining notes are on the crystal's structure and ground state.", "The crystal's structure is within 0.1 Å of space group Ama2.", "The crystal's relaxation began in space group P6_3mc with 36 atoms in the primitive cell, and didn't keep that symmetry."]}, "run_times": {"this_calculation": ["r²SCAN+U relaxation in a fixed cell, 9 runs (36 atoms, 120 k-points, spin-polarised): from 2.3 min (1 step) to 21 min (8 steps) on 16 vCPUs, summing to 77 min.", "r²SCAN+U finite-difference Γ-point phonons with their ground state, unfinished (36 atoms, 120 k-points, spin-polarised): 6.7 h on 16 vCPUs (Intel Xeon).", "Together these used 129 vCPU-hours."]}}